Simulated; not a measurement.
{"formula": "Hf6NiGe2", "space_group": "P-62m", "property": "orbital make-up of the electronic states", "method": {"name": "r²SCAN, with Löwdin's projections of the states", "program": "our DFT code", "known_error": "In our tests on 61 crystals, our DFT code and VASP agreed within 0.05 eV on a centre and 1 point on a share nine times in ten, but another choice of orbitals often changes a share by 10 to 60% of itself, and typically moves a centre by 0.1 eV, or by 0.3 for an early metal's d and 0.7 for a metal's p."}, "notes": ["Our DFT code projects the states on free atoms' orbitals, made orthogonal by Löwdin's method, and our own script averages over energy, so counts and shares are approximate.", "A shell's centre is the mean energy of the middle 80% of its filled states, over all its element's atoms, and its marks are the means around their 10% and 90% points. Its count includes its share of the bonds, so a formally empty shell has one too.", "Energies are from the Fermi level, and states are counted down to −12 eV, or −17 for Hf 5d, Ge 4s and Ge 4p. A shell may have gaps between its marks, so its centre is a mean and needn't be a level. Weight in a distant band can pull a mark far out, and the centre too.", "Densities of states are of both spins, and are converged to about 5%, except beside narrow peaks and in dips. Those at the Fermi level are averaged over about 0.1 eV, so beside a steep edge they take in its tail.", "The rest of the states lies in shells that aren't named, such as most elements' outer s, or in no orbital, as between the atoms. Most metals' empty p shells aren't projected on, so their neighbours' counts and shares take in part of that weight.", "These states are calculated without spin–orbit coupling, which would split Hf 5d."], "structure": {"cell": {"a": 7.476, "c": 3.521}, "sites": [["Hf", "3f", 0.4064, 0, 0], ["Hf", "3g", 0.7504, 0, 0.5], ["Ni", "1a", 0, 0, 0], ["Ge", "2d", "1/3", "2/3", 0.5]], "relaxed_in": "r²SCAN", "starting_structure": "a calculated one from the Alexandria database"}, "values": {"filled_shells": {"Hf 5d": {"electrons_per_atom": 3.1, "centre_eV": -1.76, "lower_mark_eV": -4.9, "upper_mark_eV": -0.3}, "Ni 3d": {"electrons_per_atom": 8.7, "centre_eV": -2.72, "lower_mark_eV": -3.4, "upper_mark_eV": -1.5}, "Ge 4s": {"electrons_per_atom": 1.3, "centre_eV": -8.94, "lower_mark_eV": -10.0, "upper_mark_eV": -5.5}, "Ge 4p": {"electrons_per_atom": 3.1, "centre_eV": -2.88, "lower_mark_eV": -5.0, "upper_mark_eV": -0.9}}, "states_at_the_fermi_level_per_eV_per_atom": 0.74, "mean_states_per_eV_per_atom_in_ranges_from_the_fermi_level": {"−1.5 to 0 eV": 0.96, "−0.3 to 0 eV": 1.12, "0 to 0.3 eV": 0.6, "0 to 1.5 eV": 0.5}, "shares_at_the_fermi_level_percent": {"Hf 5d": 77, "Ge 4p": 8, "Ni 3d": 6, "the rest": 9}, "states_at_the_fermi_level_per_eV_per_atom_of_its_element": {"Hf 5d": 0.86, "Ni 3d": 0.41, "Ge 4s": 0.009, "Ge 4p": 0.25}}, "ground_state": {"method": "r²SCAN", "program": "our DFT code", "energy_above_hull_meV_per_atom": 31, "magnetic_order": "none"}, "notes_on_the_results": {"notes": ["Within 1.5 eV of the Fermi level the density of states, per eV and atom and averaged over about 0.1 eV, is highest (1.36) at −0.25 eV. It stays above half of that from −1.28 to +0.08 eV. Within 1.5 eV of the Fermi level it is lowest (0.38) at +1.00 eV."]}, "run_times": {"this_property": ["Our DFT code, r²SCAN single point with density of states (9 atoms, 360 k-points, 1,900-point k-mesh for the density of states): 46 s on 16 vCPUs (AMD EPYC)."]}}